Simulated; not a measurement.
{"material": "amorphous SiO₂/largely crystalline HfO₂ with an oxide layer of 50% Ac and 50% Hg", "family": "dipole layers between amorphous silica and largely crystalline hafnia", "design": {"dopant": "Hg", "codopant": "Ac", "share": 50}, "added_cations_1e14_per_cm2": {"Ac": 3.63, "Hg": 3.63}, "method": "Learned potentials made this structure. NEP89 quenched the two films, and PET-MAD relaxed them, and then, with every mass set to 25 u, melted the middle of the stack at 5000 K, held it at 3200 K for 4.5 ps, cooled it to 1400 K in 9 ps and then to 100 K, and relaxed it. r²SCAN at 500 eV (PAW, Γ point, dipole correction) then relaxed it for up to 12 steps, towards 0.12 eV/Å. Atoms tagged 0 stayed where the potentials put them, and those tagged 2 moved as one body. The undoped stacks' and crystalline oxides' values were calculated beforehand in the DFT code, with the same PAW files. A threshold shift is the vacuum step of a blank, which is the same stack with a layer of HfO₂, less this stack's.", "check_against_measurements": "This method missed its check: for six elements, differences between mean shifts were 0.32 V off, where 0.25 was allowed and predicting no change gives 0.44. That supports a large change's direction, and not its size. The other quantities are unchecked. No measured shift was compared for Ac. No measured shift was compared for Hg.", "limits": "There is no silicon channel, gate metal or fixed charge, and the layer was put at the interface by hand. The potentials have no explicit long-range electrostatics. PET-MAD's energies favour large dipoles more than r²SCAN's do, so it probably exaggerates differences between layers. The slab's free faces can set its gap. The melt's height is fixed by an assumed volume for each oxide, which the added thickness mostly repeats.", "note": "This is one small glass. Its step scatters from glass to glass by 0.6 to 1.2 V, depending on the layer, so only the mean of many is a prediction. A state's shares are as the DFT code divides it among the atoms, and another division would give other shares.", "zero_of_the_shifts": "The blank only adds HfO₂ to HfO₂, which should shift nothing, yet its vacuum step lies 0.26 ± 0.05 V from that of the stack with no layer, for an unknown cause. So the zero of these shifts is unsure by about that much, and those from the blank were mostly more negative than the measured ones.", "r2SCAN": {"vacuum_step_hafnia_less_silica_eV": 0.035, "slab_gap_eV": 2.652, "highest_filled_state_shares": {"O": 0.82, "Si": 0.01, "Hf": 0.01, "Ac": 0.03, "Hg": 0.13}, "lowest_empty_state_shares": {"O": 0.5, "Si": 0.04, "Hf": 0.03, "Ac": 0.02, "Hg": 0.41}, "threshold_shift_V": -0.769, "largest_force_left_eV_per_angstrom": 0.076, "dopants": {"Ac": {"effective_coordination_number": 6.09, "oxygen_bond_angstrom": 2.56, "share_of_its_oxygens_on_Si": 0.42, "share_of_its_oxygens_on_Hf": 0.75}, "Hg": {"effective_coordination_number": 3.32, "oxygen_bond_angstrom": 2.173, "share_of_its_oxygens_on_Si": 0.47, "share_of_its_oxygens_on_Hf": 0.6}}, "Si_O_Si_bridges": 40, "oxygens_on_one_Si": 15, "O_O_bonds": 0}, "structure_from_the_learned_potentials": {"cell_angstrom": [10.5, 10.5, 30.0], "elements": "O O Si O O O O O O O Si O O O Si Si O O Si Si O O Si Si O O Si O Si Si O Si Si Si Si Si O Si Si O Si O Si O O O O O Si O O O O O O Si O O O O O O O Si O O Si O O O O O O Hf Hf Hf O O O Hf O O O O O Hf O O O Hf Hf Hf O O O Hf O O O O O Hf O O O O O O O Hf O O O O Hf O Hf O O Hf Hf O O O Hf O O O O O Hf O Hf Hf Hf Hf O Hf O O O Hf O Hf O Ac O O O O Hg Hg Ac Hg Ac O O O O O Hg Ac", "tags": "101000101101001011110110100000111000111111111010111100001000001000010111221122212111221111121222212112122121221211111212211122222221111211122221111111111111111111", "positions_angstrom": [[8.361, 8.498, 10.273], [10.096, 2.97, 6.337], [2.329, 7.221, 15.814], [10.276, 7.886, 8.46], [8.275, 9.634, 7.817], [0.673, 5.413, 7.579], [8.233, 2.524, 10.824], [6.567, 9.819, 5.672], [1.28, 6.347, 10.016], [1.942, 0.219, 12.27], [7.968, 6.648, 6.686], [7.198, 8.251, 19.445], [10.433, 0.871, 7.882], [6.603, 4.826, 8.678], [5.391, 5.581, 17.492], [10.237, 1.318, 6.327], [3.214, 6.677, 14.6], [1.004, 4.07, 16.154], [0.546, 10.216, 11.558], [2.469, 5.581, 10.818], [8.426, 7.992, 5.83], [3.374, 2.276, 11.43], [8.663, 1.645, 12.221], [3.906, 7.888, 8.236], [5.678, 6.852, 16.561], [9.047, 0.356, 5.702], [1.273, 0.52, 8.712], [5.052, 3.951, 6.856], [8.095, 9.594, 6.204], [8.754, 8.41, 8.769], [6.24, 6.771, 10.496], [4.877, 7.595, 10.943], [3.104, 2.735, 9.9], [2.573, 0.771, 6.173], [4.541, 2.48, 7.307], [5.128, 10.182, 6.337], [5.41, 8.45, 12.197], [0.767, 4.101, 12.663], [0.09, 5.196, 15.426], [1.966, 9.179, 18.775], [7.27, 5.963, 9.62], [3.744, 6.492, 11.221], [2.561, 1.651, 12.702], [2.9, 4.339, 9.869], [1.986, 5.06, 12.249], [2.347, 10.496, 7.608], [7.895, 0.43, 13.003], [4.578, 6.407, 8.087], [9.173, 3.749, 10.31], [10.445, 3.876, 11.286], [8.46, 5.273, 10.417], [10.072, 1.02, 11.701], [7.896, 7.128, 8.255], [5.435, 1.147, 7.019], [3.135, 2.264, 6.511], [9.962, 4.317, 7.299], [10.434, 8.921, 12.22], [4.354, 2.448, 8.914], [2.32, 7.533, 7.997], [6.473, 6.124, 6.329], [8.878, 5.3, 6.576], [1.109, 0.936, 5.492], [4.294, 8.466, 9.702], [0.96, 6.769, 8.472], [9.624, 3.639, 8.746], [4.681, 8.892, 7.222], [5.628, 5.337, 7.48], [1.821, 1.931, 9.333], [3.78, 10.468, 5.413], [0.755, 6.631, 15.711], [1.412, 2.706, 13.214], [0.935, 10.042, 9.946], [5.75, 5.67, 22.576], [7.005, 2.168, 24.158], [0.428, 2.049, 20.43], [5.856, 2.184, 20.472], [8.473, 5.672, 22.763], [5.751, 2.169, 22.576], [5.713, 0.419, 24.532], [3.248, 7.448, 19.226], [5.711, 7.425, 24.532], [4.613, 7.582, 20.922], [9.696, 0.308, 20.872], [2.095, 2.56, 19.426], [0.458, 3.921, 24.524], [9.59, 7.42, 23.051], [5.791, 3.745, 14.62], [9.73, 7.477, 20.968], [4.398, 4.298, 17.211], [7.876, 0.305, 15.318], [8.552, 0.168, 18.968], [7.007, 9.167, 24.158], [4.643, 2.039, 18.78], [3.226, 2.171, 22.772], [5.754, 9.166, 22.574], [9.588, 3.92, 23.05], [0.459, 0.42, 24.525], [5.924, 0.188, 15.13], [8.475, 9.17, 22.764], [8.266, 8.807, 15.01], [1.999, 8.825, 15.709], [4.337, 7.423, 23.062], [2.128, 5.35, 19.453], [8.155, 7.419, 24.581], [2.9, 3.921, 24.584], [7.74, 2.347, 15.86], [5.712, 3.923, 24.533], [4.494, 3.782, 20.861], [8.152, 3.92, 24.576], [1.75, 9.169, 24.158], [10.17, 3.912, 20.901], [0.458, 7.42, 24.525], [4.753, 5.93, 18.992], [9.683, 1.837, 18.761], [7.702, 4.033, 14.572], [7.261, 3.456, 20.132], [3.19, 0.496, 19.23], [0.501, 5.664, 22.568], [2.859, 6.968, 17.318], [1.751, 5.668, 24.156], [7.007, 5.67, 24.157], [1.739, 7.482, 20.591], [4.496, 0.462, 20.941], [1.695, 0.366, 20.597], [9.588, 0.421, 23.052], [3.223, 9.173, 22.772], [2.899, 0.421, 24.587], [3.224, 5.672, 22.77], [0.498, 2.168, 22.57], [8.154, 0.419, 24.579], [4.339, 0.421, 23.063], [4.409, 9.289, 18.927], [1.112, 9.901, 17.022], [0.56, 9.114, 20.409], [5.748, 9.223, 20.406], [4.34, 3.923, 23.061], [10.114, 0.339, 15.938], [3.514, 3.983, 19.13], [6.923, 5.178, 17.901], [0.5, 9.166, 22.57], [8.471, 2.17, 22.764], [1.752, 2.17, 24.156], [2.898, 7.421, 24.585], [0.373, 5.81, 20.382], [10.444, 4.886, 13.81], [7.044, 5.842, 20.357], [7.664, 10.242, 17.28], [9.436, 5.818, 18.974], [8.691, 2.877, 13.287], [9.014, 5.16, 15.884], [8.786, 3.804, 18.151], [5.19, 6.251, 14.19], [4.842, 2.12, 15.973], [4.649, 10.011, 13.374], [7.997, 7.535, 17.045], [10.006, 9.301, 18.536], [3.58, 1.337, 13.916], [2.47, 0.795, 17.294], [7.234, 5.946, 13.729], [6.96, 0.47, 20.14], [0.267, 2.235, 15.969], [8.264, 8.186, 12.707]]}, "structure_after_r2SCAN": {"cell_angstrom": [10.5, 10.5, 30.0], "elements": "O O Si O O O O O O O Si O O O Si Si O O Si Si O O Si Si O O Si O Si Si O Si Si Si Si Si O Si Si O Si O Si O O O O O Si O O O O O O Si O O O O O O O Si O O Si O O O O O O Hf Hf Hf O O O Hf O O O O O Hf O O O Hf Hf Hf O O O Hf O O O O O Hf O O O O O O O Hf O O O O Hf O Hf O O Hf Hf O O O Hf O O O O O Hf O Hf Hf Hf Hf O Hf O O O Hf O Hf O Ac O O O O Hg Hg Ac Hg Ac O O O O O Hg Ac", "tags": "101000101101001011110110100000111000111111111010111100001000001000010111221122212111221111121222212112122121221211111212211122222221111211122221111111111111111111", "positions_angstrom": [[8.341, 8.526, 10.253], [10.096, 2.97, 6.337], [2.418, 7.396, 15.607], [10.276, 7.886, 8.46], [8.275, 9.634, 7.817], [0.673, 5.413, 7.579], [8.236, 2.543, 10.79], [6.567, 9.819, 5.672], [1.27, 6.352, 10.013], [1.982, 0.235, 12.212], [7.968, 6.648, 6.686], [7.204, 8.37, 19.31], [10.433, 0.871, 7.882], [6.603, 4.826, 8.678], [5.42, 5.786, 17.313], [10.237, 1.318, 6.327], [3.345, 6.877, 14.414], [1.127, 4.25, 16.111], [0.587, 10.215, 11.531], [2.468, 5.582, 10.803], [8.426, 7.992, 5.83], [3.394, 2.303, 11.409], [8.705, 1.646, 12.153], [3.906, 7.888, 8.236], [5.71, 7.064, 16.398], [9.047, 0.356, 5.702], [1.273, 0.52, 8.712], [5.052, 3.951, 6.856], [8.095, 9.594, 6.204], [8.754, 8.41, 8.769], [6.23, 6.788, 10.474], [4.868, 7.615, 10.933], [3.098, 2.743, 9.891], [2.573, 0.771, 6.173], [4.541, 2.48, 7.307], [5.128, 10.182, 6.337], [5.391, 8.475, 12.169], [0.787, 4.089, 12.632], [0.182, 5.325, 15.354], [2.0, 9.35, 18.599], [7.261, 5.968, 9.626], [3.754, 6.484, 11.159], [2.598, 1.65, 12.683], [2.873, 4.344, 9.834], [2.006, 5.057, 12.237], [2.347, 10.496, 7.608], [7.921, 0.444, 12.898], [4.578, 6.407, 8.087], [9.178, 3.767, 10.304], [10.464, 3.898, 11.253], [8.464, 5.284, 10.398], [10.104, 1.025, 11.599], [7.896, 7.128, 8.255], [5.435, 1.147, 7.019], [3.135, 2.264, 6.511], [9.962, 4.317, 7.299], [10.507, 8.918, 12.195], [4.354, 2.448, 8.914], [2.32, 7.533, 7.997], [6.473, 6.124, 6.329], [8.878, 5.3, 6.576], [1.109, 0.936, 5.492], [4.29, 8.486, 9.688], [0.96, 6.769, 8.472], [9.624, 3.639, 8.746], [4.681, 8.892, 7.222], [5.628, 5.337, 7.48], [1.819, 1.938, 9.314], [3.78, 10.468, 5.413], [0.86, 6.772, 15.479], [1.421, 2.693, 13.164], [0.966, 10.015, 9.916], [5.794, 5.846, 22.389], [7.049, 2.344, 23.97], [0.472, 2.235, 20.247], [5.877, 2.339, 20.279], [8.517, 5.848, 22.576], [5.795, 2.345, 22.388], [5.757, 0.596, 24.345], [3.282, 7.624, 19.045], [5.755, 7.601, 24.345], [4.629, 7.76, 20.74], [9.73, 0.486, 20.699], [2.152, 2.736, 19.279], [0.502, 4.097, 24.337], [9.633, 7.597, 22.863], [5.938, 3.863, 14.477], [9.768, 7.647, 20.78], [4.423, 4.508, 17.019], [7.998, 0.454, 15.223], [8.61, 0.371, 18.824], [7.051, 9.343, 23.97], [4.669, 2.218, 18.586], [3.269, 2.347, 22.584], [5.797, 9.342, 22.387], [9.632, 4.097, 22.862], [0.503, 0.596, 24.338], [6.031, 0.356, 15.022], [8.519, 9.346, 22.576], [8.398, 8.996, 14.965], [2.059, 8.996, 15.497], [4.381, 7.599, 22.875], [2.157, 5.52, 19.251], [8.198, 7.595, 24.393], [2.944, 4.097, 24.397], [7.863, 2.543, 15.86], [5.756, 4.099, 24.345], [4.554, 3.973, 20.665], [8.196, 4.097, 24.389], [1.794, 9.346, 23.97], [10.202, 4.082, 20.726], [0.502, 7.596, 24.338], [4.785, 6.114, 18.815], [9.762, 2.007, 18.578], [7.84, 4.126, 14.487], [7.305, 3.554, 19.877], [3.205, 0.67, 19.054], [0.545, 5.841, 22.381], [2.903, 7.158, 17.127], [1.795, 5.844, 23.969], [7.05, 5.847, 23.97], [1.768, 7.645, 20.396], [4.51, 0.641, 20.754], [1.716, 0.532, 20.412], [9.632, 0.598, 22.864], [3.267, 9.349, 22.584], [2.943, 0.597, 24.4], [3.268, 5.848, 22.583], [0.542, 2.345, 22.382], [8.198, 0.595, 24.392], [4.383, 0.598, 22.876], [4.442, 9.468, 18.737], [1.158, 10.036, 16.839], [0.587, 9.27, 20.225], [5.775, 9.392, 20.216], [4.383, 4.099, 22.873], [10.199, 0.536, 15.773], [3.555, 4.172, 18.937], [6.943, 5.35, 17.713], [0.544, 9.342, 22.382], [8.515, 2.346, 22.576], [1.796, 2.346, 23.969], [2.941, 7.597, 24.398], [0.393, 5.97, 20.171], [10.456, 4.871, 13.773], [7.057, 5.975, 20.193], [7.709, 10.453, 17.161], [9.481, 5.948, 18.768], [8.781, 2.849, 13.245], [9.118, 5.318, 15.824], [8.727, 3.906, 17.918], [5.311, 6.327, 14.106], [4.908, 2.287, 15.882], [4.795, 10.028, 13.453], [8.101, 7.668, 16.99], [10.032, 9.469, 18.36], [3.611, 1.374, 13.889], [2.476, 0.961, 17.118], [7.363, 6.032, 13.668], [6.981, 0.622, 19.967], [0.39, 2.414, 15.927], [8.286, 8.251, 12.686]]}, "run_times": ["melt and quench of 2 cells with the learned potential PET-MAD, 64 runs (162 atoms): 2,187 to 12,971 s each on 4 vCPUs (AMD EPYC, Intel Xeon).", "r²SCAN relaxation, 117 runs (162 atoms): 395 to 4,771 s each on 16 vCPUs (AMD EPYC, Intel Xeon).", "HSE06 single point (162 atoms): 1,364 s on 16 vCPUs (AMD EPYC)."]}